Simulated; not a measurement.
{"formula": "Y2Ni2Si3", "space_group": "Cmcm", "property": "Bader charges", "method": {"name": "r²SCAN, with Bader's analysis of the density", "program": "our DFT code", "known_error": "In our tests on over 100 crystals, our DFT code's and VASP's mean charges of an element differed by 0.01 e in the median, and by about 0.3 e at most, in perchlorates, where our DFT code's match a calculation with all the electrons."}, "notes": ["Sites are numbered by element in the order of the structure's list, and are given only where an element's atoms differ by 0.05 e or more.", "A Bader charge is not an oxidation state: in a salt it's usually smaller, and in an alloy it also counts how the atoms share the space.", "Our own script averages the atoms' charges, and gives any maximum of the density on a bond between two like atoms of a non-metal or metalloid to those atoms.", "Electrons between the atoms, as in an electride, count as an atom's unless the density has a maximum there."], "values": {"mean_charges_e": {"Y": 1.62, "Ni": -0.47, "Si": -0.77}, "charges_of_unlike_sites_e": {"Si1": -0.39, "Si2": -0.96}, "mean_basin_volumes_Å3": {"Y": 14.4, "Ni": 14.3, "Si": 19.3}}, "structure": {"cell": {"a": 4.073, "b": 17.201, "c": 6.574}, "sites": [["Y", "4c", 0, 0.0529, 0.25], ["Y", "4c", 0, 0.8417, 0.25], ["Ni", "8f", 0, 0.3046, 0.5545], ["Si", "4c", 0, 0.2239, 0.25], ["Si", "8f", 0, 0.4359, 0.0668]], "relaxed_in": "r²SCAN", "starting_structure": "a calculated one from the Alexandria database"}, "ground_state": {"method": "r²SCAN", "program": "our DFT code", "energy_above_hull_meV_per_atom": 77, "magnetic_order": "none"}, "run_times": {"this_property": ["Our DFT code, r²SCAN single point with Bader charges (14 atoms, 384 k-points): 14 s on 16 vCPUs (AMD EPYC)."]}}